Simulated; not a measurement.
{"step": "SiClF* → SiF* + Cl*", "face": "Mo₅Si₃(110)", "about": "Part of a network of reactions for the thermal atomic layer deposition of Mo5Si3 on itself. The slab was cut from the crystal at rev-vdW-DF2's lattice (a = 9.661, c = 4.905 Å), and is 6.8 Å thick, with its lowest 39% of atoms held and Si outermost. In rev-vdW-DF2 it had the lowest surface energy of 18 endings of 3 low-index faces that aren't polar, each in its smallest cell, at chemical potentials midway between those of the film's equilibria with its two neighbouring solids. In rev-vdW-DF2's tests of this slab with Cl, CO and an adatom, a finer k-mesh than the energies' moved an energy of adsorption by up to 0.01 eV (0.7%), a wider cell (where the site was the same) by 0.010 eV (0.5%), and more held layers by 0.11 eV (5.8%), where the percentages are of those energies' mean size.", "method": "Plane-wave PAW DFT in our DFT code. rev-vdW-DF2 made the structures and vibrations, from starts that learned potentials proposed, and r²SCAN+rVV10, optB88-vdW and RPBE are single points on those structures. optB88-vdW is close kin to rev-vdW-DF2, so their agreement shows little, and RPBE has no dispersion, so it binds large fragments too weakly. A star marks what is adsorbed. Each fragment is alone in its cell on a clean face, where a film that grows is crowded and rough. Energies are electronic, with no zero-point energy unless they say so. The slab is Mo30Si24, with its lowest 21 atoms held, in a cell of 1.01 nm² by 22.5 Å, with a dipole correction. Its k-mesh is 2×2 shifted for structures and 3×3 for energies, which are extrapolated from a Gaussian smearing of 0.2 eV. Each energy had a search for lower electronic states. rev-vdW-DF2's also tested for a magnet, and the other methods have spin only where it found one. Wavenumbers are with the slab held still, so by the reduced mass the stretch of a bond to one of its atoms is too low, by up to about half where that atom is much the lighter. Reactants and products are each at their lowest found, and apart, from runs that aren't among those timed here. Atoms count as bonded within 1.22 times the sum of their covalent radii plus 0.1 Å, and hollows of different stacking aren't told apart.", "search": "The learned potential PET-MAD began 18 scans and 40 guesses with the bonds half made, and refined the lowest, which it also tried at 24 other places. Another learned potential climbed from 32 copies of the lowest tops. DFT tried 2 of the lowest paths, and a lower one may exist. Moves between sites and conformers are taken to be faster than the step. One calculator jumped between all these structures, which is the likely cause of any warning on its trajectory's energy.", "known_errors": ["Against 15 barriers of small molecules on Ru, Rh, Ir and NiAl, derived from measurements (three are those of functionals that match molecular beams, one of them RPBE), the mean absolute error was 0.41 eV (46% of the mean size) in rev-vdW-DF2, 0.50 (55%) in r²SCAN+rVV10, 0.35 (39%) in optB88-vdW and 0.16 (18%) in RPBE. On average rev-vdW-DF2 put the 7 from the gas 0.56 eV (77%) too low, the 5 splittings on the surface 0.29 eV (31%) too low and the 3 recombinations 0.28 eV (22%) too high. In rev-vdW-DF2, 29 differences between them of over 0.2 eV (0.87 on average) were 58% off, and 86% had the right sign. So rev-vdW-DF2 missed our pass mark (0.2 eV and 25%, with differences under 50% off and 85% right in sign). RPBE met it. Trends between faces are barely tested. No measured case had a halogen, a precursor or a large ligand, or was on Mo or a silicide.", "A random 162 steps were searched again on PET-MAD alone, about three times as hard and from another seed. In rev-vdW-DF2 its top was over 0.1 eV lower (about 14% of a typical barrier) in 24, and that much higher in 11. Only 10 of the lower ones were converged saddles that lead to the products, and those were at most 0.5 eV lower.", "As a test of the program alone, VASP made r²SCAN+rVV10 single points on the same structures for 1099 steps of smaller fragments without spin. Its barriers differed from our DFT code's by a mean 0.004 eV (0.6% of their mean size), and by at most 0.03."], "outcome": "The top is a saddle that was converged on DFT's forces, with a negative curvature along its mode. DFT relaxations from its two sides gave the structures before and after it. Those could stop at 0.05 eV/Å, so either may be a shelf and no true minimum.", "top_above_the_reactants_eV": {"rev-vdW-DF2": 0.82, "r²SCAN+rVV10": 0.94, "optB88-vdW": 0.86, "RPBE": 0.99, "range": "0.17 eV, 19% of their mean size (0.12 eV without RPBE)"}, "reaction_energy_eV": {"rev-vdW-DF2": -0.25, "r²SCAN+rVV10": -0.25, "optB88-vdW": -0.21, "RPBE": -0.08, "range": "0.17 eV, 86% of their mean size (0.04 eV without RPBE)", "signs": "agree"}, "rates": {"about": "By transition-state theory, at kT/h over the highest in free energy of the top and the two sides, with no tunnelling, diffusion or count of equivalent paths. Where two fragments meet, a constant is per site, and is to be multiplied by both coverages. The adsorbate's atoms vibrate harmonically on a rigid slab, with imaginary modes and those under 50 cm⁻¹ raised to that, which understates the entropy of what is loosely bound.", "°C": [200, 300, 400], "forward": {"rev-vdW-DF2_zero_point_change_to_the_top_eV": -0.02, "rev-vdW-DF2_prefactor_over_the_top_at_300_°C_per_s": "3.3e+12", "log10_rate_constant_per_s": {"rev-vdW-DF2": [3.9, 5.5, 6.5], "r²SCAN+rVV10": [2.7, 4.4, 5.6], "optB88-vdW": [3.6, 5.2, 6.3], "RPBE": [2.2, 4.0, 5.3], "range": [1.7, 1.5, 1.2], "range_without_RPBE": [1.2, 1.1, 0.9]}}, "backward": {"rev-vdW-DF2_zero_point_change_to_the_top_eV": -0.01, "rev-vdW-DF2_prefactor_over_the_top_at_300_°C_per_s": "5.2e+12", "log10_rate_constant_per_s": {"rev-vdW-DF2": [1.4, 3.4, 4.8], "r²SCAN+rVV10": [0.2, 2.4, 3.9], "optB88-vdW": [1.5, 3.4, 4.8], "RPBE": [1.4, 3.4, 4.8], "range": [1.3, 1.0, 0.9], "range_without_RPBE": [1.3, 1.0, 0.9]}}}, "in_rev-vdW-DF2": {"apart": {"SiClF*": "Si to 2 Mo", "Cl*": "Cl to 2 Mo", "SiF*": "Si to 2 Mo and 1 Si"}, "along_the_path": {"before": {"eV_against_the_top_on_the_structures_mesh": -0.78, "parting_Si2–Cl3_Å": 2.09, "bonded": "Si to 2 Mo"}, "top": {"eV_against_the_top_on_the_structures_mesh": 0.0, "parting_Si2–Cl3_Å": 2.87, "bonded": "Si to 2 Mo; Cl to 1 Si"}, "after": {"eV_against_the_top_on_the_structures_mesh": -1.04, "parting_Si2–Cl3_Å": 5.5, "bonded": "Si to 2 Mo and 1 Si; Cl to 2 Mo"}}, "at_the_top": {"bonds_to_the_slab_Å": {"Si2–Mo(s)": [2.4, 2.4], "Cl3–Si(s)": [2.32]}, "own_bonds_Å": {"F1–Si2": 1.6}, "bader_charge_e": -0.6, "bader_charges_e": {"F1": -0.85, "Si2": 0.92, "Cl3": -0.68}, "work_function_eV": {"clean": 4.92, "with_it": 5.16}, "d_band_centre_of_the_bonded_atoms_when_clean_eV": -0.32, "largest_move_of_a_slab_atom_Å": 0.17, "wavenumbers_cm-1": "133i 53 93 107 155 206 275 283 868", "structure_Å": "F1 0.00 0.00 2.65; Si2 0.13 -0.12 1.05; Cl3 2.22 -2.07 1.35; Mo(s) 0.98 1.04 -0.87; Mo(s) -0.97 -1.06 -0.87; Si(s) 1.78 -1.66 -0.89"}}, "run_times": ["a search for a fragment's poses with the learned potential PET-MAD (57 atoms): 376 s on 16 vCPUs (AMD EPYC).", "a search for a step's saddles with the learned potential PET-MAD (57 atoms): 370 s on 16 vCPUs (Intel Xeon).", "rev-vdW-DF2 search for a saddle and its ends in our DFT code, with the learned potential PET-MAD choosing the steps (57 atoms): 345 s on 16 vCPUs (AMD EPYC).", "rev-vdW-DF2 relaxation of a slab in our DFT code (54 atoms): 20 s on 16 vCPUs (AMD EPYC).", "rev-vdW-DF2 single point on a slab in our DFT code, with a search for lower electronic states, 3 runs (54 to 57 atoms): 14 to 135 s each on 16 vCPUs (AMD EPYC, Intel Xeon).", "r²SCAN+rVV10 single point on a slab in our DFT code, with a search for lower electronic states, 2 runs (54 to 57 atoms): 63 to 105 s each on 16 vCPUs (AMD EPYC, Intel Xeon).", "optB88-vdW single point on a slab in our DFT code, with a search for lower electronic states, 2 runs (54 to 57 atoms): 19 to 35 s each on 16 vCPUs (AMD EPYC, Intel Xeon).", "RPBE single point on a slab in our DFT code, with a search for lower electronic states, 2 runs (54 to 57 atoms): 16 to 45 s each on 16 vCPUs (AMD EPYC).", "searches for saddles and their ends with a learned potential, and not DFT (57 atoms): 21 s on one shared H100.", "rev-vdW-DF2 force constants of an adsorbate by finite differences in our DFT code (57 atoms): 472 s on 16 vCPUs (Intel Xeon)."]}